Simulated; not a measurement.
{"formula": "Bi2AsTe", "space_group": "R-3m", "property": "phonon-limited electrical resistivity", "method": {"name": "Harmonic phonons and their coupling to the electrons by linear response in PBEsol, with spin–orbit coupling, and then the Boltzmann equation, whose result our own script scales to the converged plasma energy", "program": "dft", "known_error": "In our tests on 16 heavy metals it gave 0.6 to 1.3 times the measured resistivities, and typically 0.85 times."}, "notes": ["The mesh of phonons stands for a supercell 12 Å wide. The electrons' smearing of 0.4 eV, with which the phonons were calculated, can hide a weak charge-density wave. For the sums over the Fermi surface, the phonons and their coupling were interpolated onto a much denser mesh.", "The resistivity that is given without an axis is the inverse of the conductivity's mean over directions, the mean free path is a mean too, and the plasma energy a root mean square.", "In our tests on 19 superconductors, which were without spin–orbit coupling, λ in PBEsol missed the value inferred from experiment by a factor of 1.4 on average.", "It's in PBEsol since we don't run r²SCAN's linear response with spin–orbit coupling."], "caution": "Some of these results are doubtful; see the notes after them.", "structure": {"cell": {"a": 4.495, "c": 20.328}, "sites": [["Bi", "6c", 0, 0, 0.2602], ["As", "3a", 0, 0, 0], ["Te", "3b", 0, 0, 0.5]], "relaxed_in": "r²SCAN+rVV10", "starting_structure": "a calculated one from the Alexandria database"}, "values": {"resistivity_300K_microohm_cm": 28, "resistivity_by_axis_300K_microohm_cm": {"a": 25, "c": 38}, "resistivity_rise_300K_percent_per_K": 0.34, "resistivity_77K_microohm_cm": 6.3, "resistivity_of_8nm_wire_along_best_of_three_axes_300K_microohm_cm": 39, "current_weighted_mean_free_path_300K_nm": 4.7, "drude_lifetime_300K_fs": 4.3, "electronic_thermal_conductivity_by_wiedemann_franz_300K_W_per_m_K": 26, "plasma_energy_eV": 6.3, "plasma_energy_by_axis_eV": {"a": 6.7, "c": 5.4}, "root_mean_square_fermi_speed_1e6_m_per_s": 0.95, "states_of_both_spins_at_fermi_level_per_eV_per_atom": 0.5, "electron_phonon_coupling_lambda": 0.87, "transport_electron_phonon_coupling": 0.98, "phonon_energy_below_which_half_of_the_transport_coupling_lies_meV": 9.0, "phonon_energy_below_which_half_of_the_resistivity_at_77K_lies_meV": 8.4}, "ground_state": {"method": "r²SCAN+rVV10", "program": "dft", "energy_above_hull_meV_per_atom": 95, "magnetic_order": "none"}, "notes_on_the_results": {"notes": ["A separate calculation in r²SCAN, without spin–orbit coupling, found an imaginary harmonic phonon, of 3.9i meV. So the crystal may distort, or its softest phonons may depend much on the method or the meshes, and these values may be well off.", "The values aren't for the structure given, but for the one to which it relaxes again in PBEsol without dispersion forces or spin–orbit coupling, where its volume is 1.5% smaller.", "In μΩ cm, the resistivity is 1207 times the transport coupling, λ_tr, over the square of the plasma energy in eV, times 0.99 for how fully 300 K excites the phonons, and times 0.96 for the rest: the current favours the states that scatter least, and the bands change within kT of the Fermi level. The rise with temperature and the value at 77 K are by Ziman's formula, which at 77 K lay 10 to 80% above the full Boltzmann equation in our tests.", "The wire is a square one along a, the best of three directions at right angles, whose walls scatter every electron diffusely. Wires in other directions may differ: in our two tests on cubic metals, they gave up to 7% more in NiAl, and about twice as much in ReO₃.", "The mean free path isn't scaled to the converged plasma energy, and its convergence with the mesh for the Fermi surface wasn't checked. With an eighth of the points on the mesh for the Fermi surface, the resistivity comes out 2% lower, and the wire's differs by 1%. The full mesh's density of states is within 3% of the converged one. The phonons' own mesh wasn't refined. At q = (0, 0, 1.5) and q = (0.5, 0, 0.5) in the reciprocal axes of the cell that is given, where a distortion would double the primitive cell, the phonons are merely interpolated, so an instability there could be missed.", "The remaining notes are on the crystal's structure and ground state.", "Spin–orbit coupling takes the ground state's density of states at the Fermi level from 0.54 to 0.41 per eV per atom."]}, "run_times": {"this_property": ["PBEsol single point (4 atoms, 108 k-points): 6 s on 4 vCPUs (Intel Xeon).", "PBEsol relaxation (4 atoms, 338 k-points, 4 steps): 13 s on 4 vCPUs (Intel Xeon).", "PBEsol relaxation (4 atoms, 2,048 k-points, 5 steps): 9 s on 16 vCPUs (AMD EPYC).", "PBEsol+SOC DFPT electron–phonon coupling with its ground state, Boltzmann resistivity and Eliashberg equations (4 atoms, 432 k-points, 16-point q-mesh, 8,192-point fine k- and q-mesh): 20 min on 60 vCPUs (Intel Xeon).", "Together these used 20 vCPU-hours."]}}